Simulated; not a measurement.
{"formula": "Ag5PdTe6", "space_group": "C2/m", "property": "Bader charges", "method": {"name": "r²SCAN+rVV10, with Bader's analysis of the density", "program": "our DFT code", "known_error": "In our tests on over 100 crystals, our DFT code's and VASP's mean charges of an element differed by 0.01 e in the median, and by about 0.3 e at most, in perchlorates, where our DFT code's match a calculation with all the electrons."}, "notes": ["A Bader charge is not an oxidation state: in a salt it's usually smaller, and in an alloy it also counts how the atoms share the space.", "Our own script averages the atoms' charges, and gives any maximum of the density on a bond between two like atoms of a non-metal or metalloid to those atoms.", "Electrons between the atoms, as in an electride, count as an atom's unless the density has a maximum there.", "The values leave out spin–orbit coupling."], "structure": {"cell": {"a": 7.054, "b": 12.223, "c": 7.123, "beta": 110.13}, "sites": [["Ag", "2a", 0, 0, 0], ["Ag", "4g", 0, 0.3351, 0], ["Ag", "4h", 0, 0.169, 0.5], ["Pd", "2d", 0, 0.5, 0.5], ["Te", "4i", 0.2584, 0, 0.7222], ["Te", "8j", 0.2318, 0.3414, 0.7486]], "relaxed_in": "r²SCAN+rVV10", "starting_structure": "a calculated one from the Alexandria database"}, "values": {"mean_charges_e": {"Ag": 0.18, "Pd": -0.08, "Te": -0.14}, "mean_basin_volumes_Å3": {"Ag": 19.7, "Pd": 17.9, "Te": 28.7}}, "ground_state": {"method": "r²SCAN+rVV10", "program": "our DFT code", "energy_above_hull_meV_per_atom": 50, "magnetic_order": "none"}, "run_times": {"this_property": ["Our DFT code, r²SCAN+rVV10 single point with Bader charges (12 atoms, 288 k-points): 30 s on 16 vCPUs (Intel Xeon)."]}}